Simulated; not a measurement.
{"formula": "YbCu2", "space_group": "Imma", "property": "phonon spectrum", "method": {"name": "harmonic phonons by finite displacements in r²SCAN", "program": "The DFT code for the forces and phonopy 4.13 for the interpolation, with our own scripts for the force constants and sums", "known_error": "In our tests on crystals that r²SCAN makes metals without moments, the entropy at 298 K was typically 2% from the measured one and at worst 13% too low (13 crystals), the highest optical frequency at Γ, without any longitudinal shift, typically 4% and at worst 14% (14), and the zone's boundary wasn't tested."}, "notes": ["The force constants are from frozen waves at 10 distinct wavevectors, on a superlattice that is at least 13 Å across.", "The electrons are smeared by 0.15 eV, which weakens any anomaly that comes from the Fermi surface.", "The sums over the modes are given whether or not the crystal survives to each temperature, and leave out anharmonicity, thermal expansion and the electrons' part.", "The k-points can move a metal's low modes far: in our tests a denser mesh raised one by half in one metal, and made a large imaginary one real in another.", "An instability that the Fermi surface causes between the calculated wavevectors could be missed, as could a weak one to a uniform strain.", "The Debye temperature is that of a Debye spectrum with the same mean frequency, and can lie far from the usual one, which rests on the sound waves.", "The dispersion's lines are in the reciprocal axes of the conventional cell, and run from Γ up to the wave that doubles the primitive cell. A point with * is interpolated, which is least sure for the lowest branches, and can make a real mode imaginary.", "Wavevectors q are in the reciprocal axes of the conventional cell.", "The values leave out spin–orbit coupling.", "The remaining notes are on the crystal's structure and ground state.", "r²SCAN binds trivalent Yb too weakly, by about 0.6 eV for each Yb atom beyond its usual error, and divalent YbCl₂ by 0.4, in our tests against measurement. It also puts Yb's filled 4f levels too high, which narrows the gap of a compound of divalent Yb or closes it."], "caution": "The crystal's structure or ground state is in some doubt; see the notes after the results.", "structure": {"cell": {"a": 4.231, "b": 6.793, "c": 7.244}, "sites": [["Yb", "4e", 0, 0.25, 0.0478], ["Cu", "8h", 0, 0.0585, 0.663]], "relaxed_in": "r²SCAN", "starting_structure": "a measured one from the Crystallography Open Database"}, "values": {"has_imaginary_modes": false, "highest_frequency_cm-1": 199, "optical_frequencies_at_gamma_cm-1": [77, 92, 96, 108, 110, 111, 112, 128, 144, 145, 154, 166, 181, 195, 196], "frequencies_at_zone_boundary_cm-1": {"q = (0, 1/2, 1/2)": [54, 58, 59, 65, 89, 91, 93, 108, 113, 123, 123, 126, 138, 146, 175, 176, 195, 197], "q = (0, 0, 1)": [56, 66, 77, 80, 82, 97, 97, 98, 114, 119, 120, 129, 135, 149, 162, 178, 193, 199], "q = (1/2, 1/2, 0)": [61, 61, 80, 80, 85, 85, 91, 91, 120, 120, 138, 138, 141, 141, 178, 178, 191, 191], "q = (1/2, 0, 1/2)": [64, 66, 67, 72, 84, 92, 98, 104, 113, 117, 136, 140, 144, 145, 179, 180, 187, 191]}, "dispersion_cm-1": {"(ζ, 0, 0)": {"ζ = 0": [0, 0, 0, 77, 92, 96, 108, 110, 111, 112, 128, 144, 145, 154, 166, 181, 195, 196], "ζ = 1/4*": [34, 42, 66, 76, 78, 92, 99, 109, 114, 123, 125, 143, 144, 156, 159, 184, 192, 196], "ζ = 1/2*": [61, 64, 65, 76, 81, 94, 96, 101, 116, 121, 137, 140, 141, 143, 176, 179, 191, 192], "ζ = 3/4*": [66, 69, 69, 78, 85, 87, 88, 105, 110, 117, 129, 135, 136, 159, 159, 182, 189, 198], "ζ = 1": [56, 66, 77, 80, 82, 97, 97, 98, 114, 119, 120, 129, 135, 149, 162, 178, 193, 199]}, "(0, ζ, 0)": {"ζ = 0": [0, 0, 0, 77, 92, 96, 108, 110, 111, 112, 128, 144, 145, 154, 166, 181, 195, 196], "ζ = 1/4*": [20, 22, 41, 78, 90, 92, 102, 107, 112, 120, 126, 142, 144, 153, 165, 181, 194, 197], "ζ = 1/2*": [40, 43, 73, 79, 84, 86, 95, 106, 113, 121, 123, 138, 140, 151, 163, 180, 194, 198], "ζ = 3/4*": [57, 58, 69, 81, 86, 89, 102, 106, 107, 116, 121, 135, 135, 150, 162, 179, 193, 198], "ζ = 1": [56, 66, 77, 80, 82, 97, 97, 98, 114, 119, 120, 129, 135, 149, 162, 178, 193, 199]}, "(0, 0, ζ)": {"ζ = 0": [0, 0, 0, 77, 92, 96, 108, 110, 111, 112, 128, 144, 145, 154, 166, 181, 195, 196], "ζ = 1/4*": [20, 24, 40, 75, 89, 95, 103, 106, 114, 114, 127, 143, 144, 149, 170, 180, 195, 196], "ζ = 1/2*": [39, 47, 69, 78, 81, 87, 102, 102, 112, 118, 125, 140, 140, 142, 175, 176, 195, 197], "ζ = 3/4*": [53, 65, 73, 74, 80, 96, 99, 101, 112, 119, 124, 130, 136, 144, 169, 178, 193, 198], "ζ = 1": [56, 66, 77, 80, 82, 97, 97, 98, 114, 119, 120, 129, 135, 149, 162, 178, 193, 199]}}, "density_of_states": {"bin_width_cm-1": 10, "percent_of_modes": [0, 0, 0, 1, 2, 4, 7, 8, 8, 9, 5, 8, 6, 9, 8, 1, 2, 6, 5, 9]}, "mean_frequency_cm-1": 119, "mean_frequency_by_element_cm-1": {"Yb": 86, "Cu": 136}, "debye_temperature_of_the_mean_frequency_K": 229, "widest_gap_cm-1": 0, "zero_point_energy_meV_per_atom": 22.2, "vibrational_free_energy_meV_per_atom": {"50 K": 21, "100 K": 15, "200 K": -10, "298 K": -47, "600 K": -206, "1000 K": -475}, "vibrational_entropy_J_per_K_mol_atoms": {"50 K": 5.8, "100 K": 16.5, "200 K": 31.6, "298 K": 41.1, "600 K": 58.2, "1000 K": 70.9}, "isochoric_heat_capacity_J_per_K_mol_atoms": {"50 K": 11.0, "100 K": 19.4, "200 K": 23.3, "298 K": 24.2, "600 K": 24.8, "1000 K": 24.9}, "isochoric_specific_heat_at_298_K_J_per_g_K": 0.242, "mean_on_site_force_constant_N_per_m": {"Yb": 84, "Cu": 76}, "rms_displacement_along_one_axis_at_298_K_Å": {"Yb": 0.092, "Cu": 0.102}, "rms_displacement_along_one_axis_at_0_K_Å": {"Yb": 0.036, "Cu": 0.047}, "rms_displacement_by_axis_at_298_K_Å": {"Yb": {"a": 0.097, "b": 0.088, "c": 0.092}, "Cu": {"a": 0.093, "b": 0.114, "c": 0.098}}}, "ground_state": {"method": "r²SCAN", "program": "dft", "energy_above_hull_meV_per_atom": 0, "magnetic_order": "none"}, "notes_on_the_results": {"notes": ["The zone's boundary is listed only where a wave doubles the cell. The softest mode there has 79% of its kinetic energy on Yb and 21% on Cu. Yb moves furthest.", "The spectrum has no gap wider than 6 cm⁻¹.", "The remaining notes are on the crystal's structure and ground state.", "Learned potentials relaxed some other structures of this formula and put them higher, and DFT didn't calculate them, so one may still be lower.", "Spin–orbit coupling takes the ground state's density of states at the Fermi level from 0.57 to 1.22 per eV per atom. So large a change may come from a sharp peak, and is then unreliable."]}, "run_times": {"this_property": ["r²SCAN single point (6 atoms, 864 k-points): 32 s on 4 vCPUs (Intel Xeon).", "r²SCAN single point, 50 runs: from 12 s (6 atoms, 864 k-points) to 7.4 min (36 atoms, 144 k-points) on 16 vCPUs, summing to 1.9 h.", "phonopy, phonon spectrum and thermal properties from given force constants (6 atoms): 1 s on 4 vCPUs (AMD EPYC).", "phonopy, phonon density of states from given force constants (6 atoms): 1 s on 4 vCPUs (Intel Xeon).", "phonopy, phonon dispersion from given force constants (6 atoms): 1 s on 4 vCPUs (AMD EPYC).", "Together these used 30 vCPU-hours."]}}